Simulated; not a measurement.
{"formula": "Rb7Au5H2", "space_group": "Immm", "property": "electric field gradients and quadrupole couplings", "method": {"name": "r²SCAN", "program": "dft", "known_error": "These runs use's own PAW data, which differ from the ground state's."}, "notes": ["The gradients are for atoms at rest. Vzz is the tensor's principal value of largest size. A coupling is the size of eQVzz/h, for the isotope's tabulated quadrupole moment Q (Stone, IAEA, INDC(NDS)-0833, 2021). A site's number counts its element's sites in the structure's order.", "Spin–orbit coupling is left out, which can move the gradients at and beside Au. In our tests it moved some heavy elements' by next to nothing, and Bi's in Bi₂Se₃ by over half.", "Our tests had no ²H."], "caution": "Some of these results are doubtful; see the notes after them.", "values": {"sites": {"Rb1": {"Vzz_1e21_V_per_m2": -1.69, "asymmetry": 0.9, "isotope": "87Rb", "quadrupole_coupling_size_MHz": 5.45, "highest_NQR_line_MHz": 3.07}, "Rb2": {"Vzz_1e21_V_per_m2": -2.59, "asymmetry": 0.18, "isotope": "87Rb", "quadrupole_coupling_size_MHz": 8.37, "highest_NQR_line_MHz": 4.21}, "Rb3": {"Vzz_1e21_V_per_m2": -2.45, "asymmetry": 0.85, "isotope": "87Rb", "quadrupole_coupling_size_MHz": 7.91, "highest_NQR_line_MHz": 4.4}, "Au1": {"Vzz_1e21_V_per_m2": -79.4, "asymmetry": 0.16, "Vzz_axis": "along b (towards a neighbouring H)", "isotope": "197Au", "quadrupole_coupling_size_MHz": 1050, "highest_NQR_line_MHz": 527}, "Au2": {"Vzz_1e21_V_per_m2": 3.82, "asymmetry": 0.3, "Vzz_axis": "along b", "isotope": "197Au", "quadrupole_coupling_size_MHz": 50.5, "highest_NQR_line_MHz": 25.6}, "Au3": {"Vzz_1e21_V_per_m2": -7.6, "asymmetry": 0.12, "Vzz_axis": "along a", "isotope": "197Au", "quadrupole_coupling_size_MHz": 101, "highest_NQR_line_MHz": 50.4}, "H": {"Vzz_1e21_V_per_m2": 1.24, "asymmetry": 0.06, "isotope": "2H", "quadrupole_coupling_size_MHz": 0.085, "highest_NQR_line_MHz": 0.065}}}, "structure": {"cell": {"a": 5.953, "b": 8.912, "c": 17.34}, "sites": [["Rb", "2a", 0, 0, 0], ["Rb", "4h", 0, 0.2099, 0.5], ["Rb", "8l", 0, 0.2772, 0.1836], ["Au", "2d", 0.5, 0, 0.5], ["Au", "4i", 0, 0, 0.3297], ["Au", "4j", 0.5, 0, 0.1351], ["H", "4g", 0, 0.3158, 0]], "relaxed_in": "r²SCAN", "starting_structure": "a calculated one, made by putting other elements into a structure from the Materials Project or the Crystallography Open Database and relaxing it with the learned potential PET-OMat"}, "ground_state": {"method": "r²SCAN", "program": "dft", "energy_above_hull_meV_per_atom": 53, "magnetic_order": "none"}, "notes_on_the_results": {"notes": ["By Löwdin's projections in the DFT code, Au1's d orbitals hold 9.73 electrons, and dxy + dx²−y² − (dxz + dyz)/2 − dz² is +0.24, with z along the axis of Vzz; Au2's d orbitals hold 9.95 electrons, and dxy + dx²−y² − (dxz + dyz)/2 − dz² is 0.00, with z along the axis of Vzz; Au3's d orbitals hold 9.95 electrons, and dxy + dx²−y² − (dxz + dyz)/2 − dz² is 0.00, with z along the axis of Vzz. These counts move charge from anions to cations, so they compare only between sites with like neighbours, and to about 0.03 electron. A positive imbalance makes Vzz more positive, but uneven p orbitals, which aren't counted, often outweigh it.", "The gradient at Au1, Au2 and Au3 is less sure than the known error says. Those of linear gold(I) were 11 to 38% too small, and those of square-planar gold(III) up to 1.9 mm/s off, most of all where the measured one is near zero.", "At Rb1, Rb2, Rb3 and H, a coarser mesh of k-points may change the gradient by up to a quarter, or by 0.04 × 10²¹ V/m² where it is small.", "Where the asymmetry is near 1, Vzz's sign and axis say little."]}, "run_times": {"this_property": ["r²SCAN single point with electric field gradients (14 atoms, 432 k-points): 3.4 min on 4 vCPUs (Intel Xeon).", "r²SCAN single point with electric field gradients on a coarser k-mesh as a check (14 atoms, 192 k-points): 40 s on 4 vCPUs (Intel Xeon).", "r²SCAN single point (14 atoms, 192 k-points): 26 s on 16 vCPUs (Intel Xeon).", "Together these used 23 vCPU-minutes."]}}